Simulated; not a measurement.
{"formula": "Pd4BiAs2", "space_group": "P4_2/mnm", "property": "relaxed structure and formation energy", "method": {"name": "r²SCAN", "program": "dft", "known_error": "On compounds other than oxides and halides in our tests, it missed measured formation enthalpies by 0.06 eV per atom and volumes by 1.6% on average. Its competing phases and elements may have used any of our builds. Put on one zero, their energies agreed within 0.13 meV per atom in nine of ten, but about one magnetic run in fifty ended in another state."}, "notes": ["A learned potential took the relaxation's first steps, and DFT finished it. No distortion of lower symmetry was looked for, except any that an order of spins or orbitals brings, so the crystal may be unstable against one.", "The values with spin–orbit coupling rest on a further run, with no atom moved. All the others leave it out. In our tests on four compounds of Pb, formation energies lay 0.12 eV per atom below measured enthalpies on average without the coupling, and 0.03 below with it.", "The hull is built from a list of measured and predicted phases of these elements, in the same method. Most of those were relaxed by a learned potential and then loosely by DFT, which in a few left the potential's cell as it was.", "In our tests the cohesive energies of 22 transition metals missed by 0.4 eV per atom on average, and a compound carries its elements' errors in proportion.", "Without spin–orbit coupling, which lowers free atoms of Tl, Pb, Bi and Po, the cohesive energy is too high.", "The states at the Fermi level are averaged over about 0.1 eV.", "The formation energy is relative to fcc Pd (ferromagnetic in r²SCAN, unlike the real metal; the moments lower that metal by about 10 meV per Pd atom), rhombohedral Bi and black As (not its usual form).", "Our list of phases has no other structure of this formula, so none was compared."], "structure": {"cell": {"a": 8.486, "c": 3.465}, "sites": [["Pd", "8i", 0.1969, 0.5514, 0], ["Bi", "2a", 0, 0, 0], ["As", "4f", 0.2644, 0.2644, 0]], "relaxed_in": "r²SCAN", "before_relaxation": {"source": "a calculated one from the Alexandria database", "space_group": "P4_2/mnm", "cell": {"a": 8.537, "c": 3.498}, "sites": [["Pd", "8i", 0.1961, 0.5515, 0], ["Bi", "2a", 0, 0, 0], ["As", "4f", 0.265, 0.265, 0]]}}, "values": {"formation_energy_eV_per_atom": -0.247, "energy_above_hull_meV_per_atom": 101, "cohesive_energy_eV_per_atom": 3.74, "band_gap_eV": 0.0, "states_at_fermi_level_per_eV_per_atom": 0.34, "unenhanced_sommerfeld_coefficient_mJ_per_K2_per_mol_of_atoms": 0.8, "density_g_per_cm3": 10.44, "volume_Å3_per_atom": 17.83, "magnetic_order": "none", "formation_energy_with_spin_orbit_eV_per_atom": -0.222, "band_gap_with_spin_orbit_eV": 0.0, "states_at_fermi_level_with_spin_orbit_per_eV_per_atom": 0.36, "dimensions_of_bonding": 3, "is_polar": false, "nearest_neighbours_Å": {"Pd–As": 2.5, "Pd–Bi": 3.13}, "neighbours": {"Pd": "3 As (1 at 2.50 and 2 at 2.53 Å), 5 Pd (4 at 2.99 and 1 at 3.02 Å) and 2 Bi at 3.13 Å", "Bi": "8 Pd at 3.13 Å, 6 As (2 at 3.17 and 4 at 3.32 Å) and 2 Bi at 3.47 Å", "As": "6 Pd (2 at 2.50 and 4 at 2.53 Å) and 3 Bi (1 at 3.17 and 2 at 3.32 Å) [distorted AsPd₆ trigonal prism]"}, "lowest_mixture_of_other_formulas": [{"formula": "Pd7As3", "space_group": "R-3", "share_of_atoms": 0.519, "formation_energy_eV_per_atom": -0.376, "structure_is_by_analogy": true}, {"formula": "PdBi", "space_group": "P6_3/mmc", "share_of_atoms": 0.286, "formation_energy_eV_per_atom": -0.298, "structure_is_from": "the Materials Project"}, {"formula": "PdAs2", "space_group": "Pa-3", "share_of_atoms": 0.195, "formation_energy_eV_per_atom": -0.345, "structure_is_from": "the Materials Project"}], "energy_above_that_mixture_meV_per_atom": 101}, "notes_on_the_results": {"notes": ["Through its 3 As, Pd shares edges with 1 Pd and 3 Bi, and corners with 13 Pd (Pd–As–Pd 73 to 137°) and 3 Bi. Through its 6 As, Bi shares edges with 12 Pd and 2 Bi, and corners with 12 Pd and 8 Bi (Bi–As–Bi 148°).", "No lower state came from starting with parallel spins."]}, "run_times": {"relaxation_and_ground_state": ["The learned potential PET-MAD, first guess at the structure, which DFT may not use (14 atoms): 16 s on 4 vCPUs (AMD EPYC).", "r²SCAN single point, 5 runs (14 atoms): from 21 s (126 k-points, light settings) to 37 s (350 k-points) on 4 vCPUs (Intel Xeon), summing to 2.6 min.", "r²SCAN relaxation, 2 runs (14 atoms): 19 s (192 k-points, 6 steps) and 21 s (350 k-points, 5 steps) on 16 vCPUs (Intel Xeon).", "r²SCAN single point with band energies (14 atoms, 192 k-points, bands at 118 k-points): 22 s on 16 vCPUs (Intel Xeon).", "r²SCAN single point with density of states (14 atoms, 108 k-points, 864-point k-mesh for the density of states): 20 s on 16 vCPUs (Intel Xeon).", "r²SCAN+SOC single point with density of states (14 atoms, 108 k-points, 864-point k-mesh for the density of states): 58 s on 16 vCPUs (Intel Xeon).", "Together these used 49 vCPU-minutes."]}}